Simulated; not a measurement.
{"formula": "ScZn12", "space_group": "I4/mmm", "property": "electric field gradients and quadrupole couplings", "method": {"name": "r²SCAN", "program": "dft", "known_error": "In our tests on 74 crystals, 83 quadrupole couplings of various elements lay typically 10% from the measured ones, and within 25% four times in five, though small ones can be far off."}, "notes": ["The gradients are for atoms at rest. Vzz is the tensor's principal value of largest size. A coupling is the size of eQVzz/h, for the isotope's tabulated quadrupole moment Q (Stone, IAEA, INDC(NDS)-0833, 2021). A site's number counts its element's sites in the structure's order."], "caution": "Some of these results are doubtful; see the notes after them.", "structure": {"cell": {"a": 8.656, "c": 5.095}, "sites": [["Sc", "2a", 0, 0, 0], ["Zn", "8f", 0.25, 0.25, 0.25], ["Zn", "8i", 0.3519, 0, 0], ["Zn", "8j", 0.2858, 0.5, 0]], "relaxed_in": "r²SCAN", "starting_structure": "a measured one from the Crystallography Open Database"}, "values": {"sites": {"Sc": {"Vzz_1e21_V_per_m2": 0.33, "asymmetry": 0.0, "Vzz_axis": "along c", "isotope": "45Sc", "quadrupole_coupling_size_MHz": 1.78, "highest_NQR_line_MHz": 0.381}, "Zn1": {"Vzz_1e21_V_per_m2": -1.29, "asymmetry": 0.87, "isotope": "67Zn", "quadrupole_coupling_size_MHz": 3.81, "highest_NQR_line_MHz": 1.03}, "Zn2": {"Vzz_1e21_V_per_m2": -3.21, "asymmetry": 0.99, "isotope": "67Zn", "quadrupole_coupling_size_MHz": 9.46, "highest_NQR_line_MHz": 2.51}, "Zn3": {"Vzz_1e21_V_per_m2": 1.99, "asymmetry": 0.2, "isotope": "67Zn", "quadrupole_coupling_size_MHz": 5.87, "highest_NQR_line_MHz": 1.75}}}, "ground_state": {"method": "r²SCAN", "program": "dft", "energy_above_hull_meV_per_atom": 0, "magnetic_order": "none"}, "notes_on_the_results": {"notes": ["At Sc, a coarser mesh of k-points changes the gradient by 16%.", "At Zn1, Zn2 and Zn3, a coarser mesh of k-points may change the gradient by up to a quarter, or by 0.04 × 10²¹ V/m² where it is small.", "Where the asymmetry is near 1, Vzz's sign and axis say little."]}, "run_times": {"this_property": ["r²SCAN single point with electric field gradients (13 atoms, 1,215 k-points): 18 s on 16 vCPUs (Intel Xeon).", "r²SCAN single point with electric field gradients (13 atoms, 500 k-points): 42 s on 4 vCPUs (Intel Xeon).", "Together these used 7.6 vCPU-minutes."]}}